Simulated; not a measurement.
{"formula": "Ti2NbPd9", "space_group": "P4/mmm", "property": "altermagnetism and spin splitting", "method": {"name": "r²SCAN", "program": "dft", "known_error": "Its classing of a given order agreed with a second analysis for all 137 antiferromagnets in our tests, so it is as sure as the calculated order and structure."}, "notes": ["In the calculated order, spins are opposed in all of the Ti–Ti pairs at 3.82 Å and in all of the Nb–Nb pairs at 3.91 Å. The real crystal's pattern can be another."], "caution": "The crystal's structure or ground state is in some doubt; see the notes after the results.", "structure": {"cell": {"a": 3.913, "c": 11.732}, "sites": [["Ti", "2g", 0, 0, 0.3373], ["Nb", "1a", 0, 0, 0], ["Pd", "1c", 0.5, 0.5, 0], ["Pd", "2e", 0, 0.5, 0.5], ["Pd", "2h", 0.5, 0.5, 0.3336], ["Pd", "4i", 0, 0.5, 0.168]], "relaxed_in": "r²SCAN", "starting_structure": "a calculated one from the Alexandria database"}, "values": {"is_altermagnet": false, "largest_spin_moment_within_a_sphere_μB": 0.4}, "ground_state": {"method": "r²SCAN", "program": "dft", "energy_above_hull_meV_per_atom": 53, "magnetic_order": "antiferromagnetic"}, "notes_on_the_results": {"notes": ["It isn't an altermagnet, since a translation takes one spin's atoms to the other's, which makes the two spins' bands the same at every k-point. None of the orders that were searched is one.", "The remaining notes are on the crystal's structure and ground state.", "DFT often gives a metal weak moments that the real one lacks, so this one's may not be real."]}}